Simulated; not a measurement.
{"material": "amorphous SiO₂/largely crystalline HfO₂ with an oxide layer of 75% Na and 25% Ta", "family": "dipole layers between amorphous silica and largely crystalline hafnia", "design": {"dopant": "Na", "codopant": "Ta", "share": 25}, "added_cations_1e14_per_cm2": {"Na": 5.44, "Ta": 1.81}, "method": "Learned potentials made this structure. NEP89 quenched the two films, and PET-MAD relaxed them, and then, with every mass set to 25 u, melted the middle of the stack at 5000 K, held it at 3200 K for 4.5 ps, cooled it to 1400 K in 9 ps and then to 100 K, and relaxed it. r²SCAN at 500 eV (PAW, Γ point, dipole correction) then relaxed it for up to 12 steps, towards 0.12 eV/Å. Atoms tagged 0 stayed where the potentials put them, and those tagged 2 moved as one body. The undoped stacks' and crystalline oxides' values were calculated beforehand in the DFT code, with the same PAW files. A threshold shift is the vacuum step of a blank, which is the same stack with a layer of HfO₂, less this stack's.", "check_against_measurements": "This method missed its check: for six elements, differences between mean shifts were 0.32 V off, where 0.25 was allowed and predicting no change gives 0.44. That supports a large change's direction, and not its size. The other quantities are unchecked. No measured shift was compared for Na.", "limits": "There is no silicon channel, gate metal or fixed charge, and the layer was put at the interface by hand. The potentials have no explicit long-range electrostatics. PET-MAD's energies favour large dipoles more than r²SCAN's do, so it probably exaggerates differences between layers. The slab's free faces can set its gap. The melt's height is fixed by an assumed volume for each oxide, which the added thickness mostly repeats.", "note": "This is one small glass. Its step scatters from glass to glass by 0.6 to 1.2 V, depending on the layer, so only the mean of many is a prediction. A state's shares are as the DFT code divides it among the atoms, and another division would give other shares.", "zero_of_the_shifts": "The blank only adds HfO₂ to HfO₂, which should shift nothing, yet its vacuum step lies 0.26 ± 0.05 V from that of the stack with no layer, for an unknown cause. So the zero of these shifts is unsure by about that much, and those from the blank were mostly more negative than the measured ones.", "threshold_shift_of_all_cells_V": {"mean": -1.334, "standard_error": 0.088, "cells": 127, "mean_from_the_stack_with_no_layer": -1.066}, "r2SCAN": {"vacuum_step_hafnia_less_silica_eV": 0.662, "slab_gap_eV": 3.484, "highest_filled_state_shares": {"O": 0.95, "Si": 0.0, "Hf": 0.04, "Ta": 0.0, "Na": 0.0}, "lowest_empty_state_shares": {"O": 0.55, "Si": 0.14, "Hf": 0.02, "Ta": 0.24, "Na": 0.05}, "threshold_shift_V": -2.503, "largest_force_left_eV_per_angstrom": 0.096, "dopants": {"Na": {"effective_coordination_number": 4.7, "oxygen_bond_angstrom": 2.354, "share_of_its_oxygens_on_Si": 0.42, "share_of_its_oxygens_on_Hf": 0.67}, "Ta": {"effective_coordination_number": 4.19, "oxygen_bond_angstrom": 1.878, "share_of_its_oxygens_on_Si": 0.22, "share_of_its_oxygens_on_Hf": 0.56}}, "Si_O_Si_bridges": 44, "oxygens_on_one_Si": 8, "O_O_bonds": 0}, "structure_from_the_learned_potentials": {"cell_angstrom": [10.5, 10.5, 29.0], "elements": "O Si O Si O O Si Si O Si O Si O O O O Si O O O O Si Si O O O Si O O O O O Si O O O O Si O O O O Si O O Si Si Si O O O Si O O Si O O O O O O Si Si O O O O O Si Si Si Si O Hf O O Hf O O O Hf Hf O O O Hf O Hf O Hf O O Hf O O O O Hf O O O O O Hf Hf O O Hf Hf O O Hf Hf O Hf O O Hf O O O O O O O O Hf O Hf O Hf O O O O O O Hf O O O Hf Hf Hf O Ta Na O O Na O O Na Na O O Na Na O Ta", "tags": "0011100001111100010101111001100101010111011010111111001101100000000000111122222221121211112122221211111121212222222221211112222111221212111121111111111111111111", "positions_angstrom": [[10.264, 2.8, 5.657], [2.263, 7.018, 7.201], [6.962, 8.09, 15.246], [7.125, 0.43, 12.361], [3.585, 6.854, 11.341], [3.798, 2.827, 8.446], [10.419, 5.594, 7.697], [8.931, 3.667, 6.166], [3.517, 6.931, 6.198], [7.692, 8.11, 13.82], [4.815, 1.531, 10.322], [3.78, 2.703, 10.021], [7.67, 4.364, 11.824], [4.594, 9.623, 10.972], [2.628, 7.058, 8.782], [5.298, 7.05, 8.022], [6.586, 6.3, 8.614], [7.665, 9.549, 13.006], [7.691, 7.498, 8.679], [8.916, 6.549, 10.832], [1.378, 5.684, 7.018], [10.0, 9.04, 15.006], [4.348, 10.022, 12.559], [9.132, 2.678, 10.252], [0.705, 10.463, 11.328], [4.754, 1.205, 6.505], [3.985, 2.627, 6.842], [6.993, 0.179, 10.75], [0.654, 9.536, 13.913], [5.816, 10.239, 8.476], [1.142, 0.468, 6.287], [4.469, 8.665, 13.468], [9.658, 3.0, 8.727], [0.398, 8.556, 16.266], [2.437, 2.69, 6.294], [0.576, 1.483, 13.427], [10.167, 6.987, 8.473], [7.505, 5.931, 11.452], [4.076, 4.096, 10.863], [2.851, 0.082, 12.846], [7.506, 3.908, 5.38], [1.291, 8.049, 10.738], [5.55, 0.1, 10.047], [3.308, 9.922, 7.597], [9.962, 3.726, 12.723], [5.055, 7.336, 6.435], [0.551, 9.408, 10.14], [9.055, 7.521, 9.514], [6.443, 5.927, 10.202], [7.99, 1.805, 12.517], [9.49, 8.99, 9.99], [2.47, 4.155, 11.334], [1.452, 8.335, 6.693], [1.031, 9.946, 8.694], [2.324, 6.861, 10.328], [2.226, 2.67, 10.63], [5.306, 8.948, 6.211], [1.646, 5.406, 10.672], [7.193, 6.913, 12.734], [5.923, 6.235, 5.569], [10.247, 4.506, 8.879], [1.723, 9.815, 7.272], [6.281, 4.722, 6.141], [6.855, 5.044, 7.63], [4.933, 3.802, 6.213], [8.547, 2.899, 7.548], [9.44, 5.187, 6.476], [0.447, 2.175, 8.142], [0.943, 2.064, 6.572], [4.836, 10.209, 7.17], [1.199, 0.158, 12.863], [8.76, 3.116, 11.823], [0.652, 4.073, 15.839], [0.698, 9.401, 18.198], [0.655, 6.428, 23.557], [0.65, 8.87, 23.619], [9.405, 2.482, 23.196], [2.401, 6.478, 21.598], [4.15, 6.427, 23.556], [2.402, 1.23, 21.614], [2.401, 7.724, 23.188], [0.955, 3.279, 14.104], [4.728, 2.779, 16.693], [9.401, 9.202, 21.805], [5.717, 8.019, 17.618], [5.904, 2.482, 23.196], [2.158, 0.414, 17.831], [6.053, 1.247, 19.539], [0.508, 7.801, 19.369], [2.419, 6.73, 19.438], [5.898, 6.482, 21.598], [2.374, 2.85, 17.788], [0.654, 5.065, 22.08], [2.402, 3.948, 21.799], [7.653, 8.87, 23.62], [0.652, 3.627, 23.615], [4.266, 2.515, 19.475], [9.402, 7.726, 23.189], [2.633, 2.198, 14.893], [4.254, 7.762, 19.65], [2.156, 6.978, 14.085], [7.64, 0.069, 20.085], [4.13, 10.492, 19.848], [9.399, 6.469, 19.448], [4.152, 10.317, 22.096], [0.751, 0.045, 19.943], [9.405, 6.478, 21.602], [0.475, 3.906, 17.996], [7.653, 10.318, 22.099], [5.904, 3.953, 21.801], [7.653, 1.185, 23.573], [2.403, 2.48, 23.197], [0.652, 10.317, 22.097], [9.406, 3.948, 21.797], [7.656, 5.064, 22.078], [0.656, 1.183, 23.573], [4.15, 8.868, 23.617], [9.269, 1.371, 19.382], [4.153, 1.182, 23.572], [5.555, 0.586, 12.942], [4.108, 5.285, 19.96], [7.637, 5.497, 19.965], [0.623, 2.588, 19.696], [5.903, 9.206, 21.809], [7.656, 3.627, 23.611], [5.903, 1.234, 21.614], [5.901, 7.724, 23.188], [2.52, 8.27, 17.893], [7.541, 9.179, 17.194], [7.955, 7.731, 18.613], [4.152, 5.064, 22.08], [2.401, 9.203, 21.806], [4.016, 10.368, 16.277], [9.403, 1.229, 21.616], [0.694, 5.296, 19.914], [7.65, 6.43, 23.551], [9.304, 10.172, 18.118], [2.301, 1.542, 19.568], [2.483, 5.423, 17.896], [7.524, 2.489, 19.352], [4.152, 3.625, 23.613], [4.068, 4.144, 18.272], [4.264, 9.282, 18.192], [6.002, 6.664, 19.293], [9.31, 7.806, 14.094], [3.303, 1.594, 16.486], [0.126, 6.618, 12.604], [5.72, 5.254, 17.88], [2.327, 4.243, 12.928], [4.514, 3.398, 13.973], [9.585, 2.557, 17.751], [9.668, 5.44, 17.793], [2.519, 8.98, 15.3], [1.078, 6.349, 16.176], [6.178, 0.023, 17.878], [4.75, 5.654, 14.095], [5.759, 6.412, 15.971], [7.748, 4.055, 17.852], [8.778, 9.88, 15.593], [3.756, 6.896, 13.254]]}, "structure_after_r2SCAN": {"cell_angstrom": [10.5, 10.5, 29.0], "elements": "O Si O Si O O Si Si O Si O Si O O O O Si O O O O Si Si O O O Si O O O O O Si O O O O Si O O O O Si O O Si Si Si O O O Si O O Si O O O O O O Si Si O O O O O Si Si Si Si O Hf O O Hf O O O Hf Hf O O O Hf O Hf O Hf O O Hf O O O O Hf O O O O O Hf Hf O O Hf Hf O O Hf Hf O Hf O O Hf O O O O O O O O Hf O Hf O Hf O O O O O O Hf O O O Hf Hf Hf O Ta Na O O Na O O Na Na O O Na Na O Ta", "tags": "0011100001111100010101111001100101010111011010111111001101100000000000111122222221121211112122221211111121212222222221211112222111221212111121111111111111111111", "positions_angstrom": [[10.264, 2.8, 5.657], [2.263, 7.018, 7.201], [7.238, 8.109, 15.05], [7.285, 0.381, 12.278], [3.63, 6.827, 11.267], [3.798, 2.827, 8.446], [10.419, 5.594, 7.697], [8.931, 3.667, 6.166], [3.517, 6.931, 6.198], [7.927, 8.072, 13.617], [4.771, 1.445, 10.335], [3.807, 2.661, 10.016], [7.806, 4.312, 11.837], [4.828, 9.491, 10.943], [2.628, 7.058, 8.782], [5.298, 7.05, 8.022], [6.586, 6.3, 8.614], [7.893, 9.461, 12.733], [7.691, 7.498, 8.679], [8.969, 6.479, 10.77], [1.378, 5.684, 7.018], [10.283, 8.86, 14.73], [4.531, 9.869, 12.524], [9.15, 2.62, 10.218], [0.797, 10.516, 11.257], [4.754, 1.205, 6.505], [3.985, 2.627, 6.842], [7.094, 0.306, 10.656], [0.957, 9.299, 13.662], [5.816, 10.239, 8.476], [1.142, 0.468, 6.287], [4.589, 8.495, 13.394], [9.658, 3.0, 8.727], [0.618, 8.352, 16.009], [2.437, 2.69, 6.294], [0.766, 1.303, 13.494], [10.167, 6.987, 8.473], [7.578, 5.856, 11.408], [4.156, 4.098, 10.742], [3.046, -0.006, 12.662], [7.506, 3.908, 5.38], [1.309, 8.056, 10.725], [5.629, 0.089, 10.043], [3.308, 9.922, 7.597], [10.182, 3.623, 12.581], [5.055, 7.336, 6.435], [0.564, 9.406, 10.141], [9.063, 7.518, 9.514], [6.493, 5.843, 10.18], [8.123, 1.763, 12.521], [9.501, 8.982, 10.002], [2.568, 4.214, 11.238], [1.452, 8.335, 6.693], [1.031, 9.946, 8.694], [2.336, 6.877, 10.321], [2.271, 2.688, 10.657], [5.306, 8.948, 6.211], [1.665, 5.404, 10.575], [7.267, 6.861, 12.65], [5.923, 6.235, 5.569], [10.247, 4.506, 8.879], [1.723, 9.815, 7.272], [6.281, 4.722, 6.141], [6.855, 5.044, 7.63], [4.933, 3.802, 6.213], [8.547, 2.899, 7.548], [9.44, 5.187, 6.476], [0.447, 2.175, 8.142], [0.943, 2.064, 6.572], [4.836, 10.209, 7.17], [1.404, 0.063, 12.767], [8.888, 3.053, 11.802], [1.018, 3.958, 15.578], [1.068, 9.306, 17.848], [1.066, 6.308, 23.155], [1.061, 8.75, 23.216], [9.816, 2.362, 22.794], [2.812, 6.358, 21.196], [4.562, 6.307, 23.153], [2.813, 1.11, 21.212], [2.812, 7.604, 22.785], [1.283, 3.148, 13.913], [5.102, 2.659, 16.28], [9.812, 9.082, 21.403], [6.167, 7.886, 17.379], [6.315, 2.362, 22.794], [2.411, 0.368, 17.371], [6.442, 1.164, 19.151], [0.938, 7.686, 19.007], [2.804, 6.648, 19.052], [6.31, 6.362, 21.195], [2.772, 2.762, 17.422], [1.065, 4.945, 21.678], [2.813, 3.828, 21.397], [8.064, 8.75, 23.218], [1.064, 3.507, 23.212], [4.665, 2.406, 19.066], [9.813, 7.606, 22.786], [3.04, 2.146, 14.482], [4.605, 7.66, 19.3], [2.35, 6.834, 14.072], [8.03, -0.044, 19.664], [4.493, 10.397, 19.442], [9.787, 6.387, 19.057], [4.563, 10.197, 21.694], [1.174, -0.078, 19.564], [9.816, 6.358, 21.199], [0.888, 3.814, 17.736], [8.064, 10.198, 21.696], [6.315, 3.833, 21.399], [8.065, 1.065, 23.171], [2.814, 2.36, 22.794], [1.063, 10.197, 21.695], [9.817, 3.828, 21.395], [8.067, 4.944, 21.676], [1.067, 1.063, 23.171], [4.561, 8.748, 23.214], [9.649, 1.283, 19.015], [4.564, 1.062, 23.17], [5.738, 0.438, 12.918], [4.588, 5.183, 19.546], [8.034, 5.392, 19.559], [1.036, 2.472, 19.369], [6.314, 9.086, 21.407], [8.067, 3.507, 23.209], [6.314, 1.114, 21.212], [6.312, 7.604, 22.785], [2.914, 8.214, 17.494], [7.944, 9.124, 16.902], [8.477, 7.67, 18.215], [4.563, 4.944, 21.677], [2.812, 9.083, 21.403], [4.364, 10.279, 15.924], [9.814, 1.109, 21.213], [1.111, 5.169, 19.517], [8.062, 6.31, 23.149], [9.71, 10.138, 17.731], [2.696, 1.418, 19.178], [2.905, 5.337, 17.518], [7.902, 2.397, 18.954], [4.563, 3.505, 23.21], [4.475, 4.037, 17.865], [4.698, 9.15, 17.847], [6.344, 6.471, 18.961], [9.525, 7.66, 13.814], [3.645, 1.494, 16.102], [0.216, 6.143, 12.561], [6.132, 5.107, 17.473], [2.486, 4.421, 12.817], [5.078, 3.262, 13.911], [9.984, 2.493, 17.421], [10.085, 5.345, 17.42], [2.788, 8.814, 15.19], [1.31, 6.206, 15.974], [6.516, -0.067, 17.493], [4.98, 5.505, 13.961], [6.162, 6.337, 15.66], [8.18, 3.962, 17.436], [9.112, 9.81, 15.226], [3.888, 6.702, 13.179]]}, "run_times": ["melt and quench of 2 cells with the learned potential PET-MAD, 64 runs (160 atoms): 1,994 to 6,026 s each on 4 vCPUs (AMD EPYC, Intel Xeon).", "r²SCAN relaxation, 127 runs (160 atoms): 106 to 1,113 s each on 16 vCPUs (AMD EPYC, Intel Xeon).", "HSE06 single point, 4 runs (160 atoms): 590 to 739 s each on 16 vCPUs (AMD EPYC, Intel Xeon)."]}